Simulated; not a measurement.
{"formula": "LaBi2RuO8", "space_group": "Cmmm", "property": "magnetic ground state among collinear orders", "method": {"name": "r²SCAN", "program": "dft", "known_error": "On oxides and halides that come out as metals without a U in our tests, it told rightly whether a magnet has a net moment or is an antiferromagnet in 25 of 44, and gave moments to 32 of 38 that have no magnetic order. Its competing phases and elements may have used any of our builds. Put on one zero, their energies agreed within 0.13 meV per atom in nine of ten, but about one magnetic run in fifty ended in another state."}, "notes": ["The values leave out spin–orbit coupling."], "caution": "Some of these results are doubtful; see the notes after them.", "structure": {"cell": {"a": 7.176, "b": 7.493, "c": 6.843}, "sites": [["La", "2a", 0, 0, 0], ["Bi", "4l", 0, 0.5, 0.2529], ["Ru", "2d", 0, 0, 0.5], ["O", "4i", 0, 0.3238, 0], ["O", "4j", 0, 0.2388, 0.5], ["O", "8o", 0.1857, 0, 0.2883]], "relaxed_in": "r²SCAN", "starting_structure": "a calculated one from the Alexandria database"}, "values": {"magnetic_order": "none", "kind_of_order_is_decided_in_this_method": true, "net_moment_μB_per_formula_unit": 0.0, "list_of_orders": [{"order": "spins opposed in all of the Ru–Ru pairs at 5.18 Å (0.4 μB on Ru)", "energy_meV_per_magnetic_atom": -8.7}, {"order": "parallel spins (0.2 μB on Ru)", "energy_meV_per_magnetic_atom": -6.6}, {"order": "no moments", "energy_meV_per_magnetic_atom": 0}]}, "ground_state": {"method": "r²SCAN", "program": "dft", "energy_above_hull_meV_per_atom": 142}, "notes_on_the_results": {"notes": ["By their coarse meshes of k-points, the list's energies can be several meV off.", "This is the lowest state found from eight collinear starts. The list's distances and energies, per Ru, are from rougher runs with fewer k-points, on the structure relaxed from parallel spins. With the two compared states relaxed and with the full k-points, the lowest of them loses its moments."]}}